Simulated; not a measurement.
{"series": "Ions by the loss of Cl from M(iPr)Cl, in the gas", "what_changes": "the central atom, M", "about": "These values are gathered from the members' own records, and the series may have further members that aren't given here. A pair of members is compared in the methods that have both. The methods disagree on it if two put it in opposite orders, each by more than any stated margin, and it's otherwise too close to tell if one is within that margin. Signs are counted likewise. A percentage is null where the mean size is within the margin. Agreement between methods doesn't show that they're right.", "quantities": [{"quantity": "the threshold at 0 K of dissociative attachment, with the electron on what is lost, in eV", "methods_and_checks": ["A threshold is the least energy that an electron has to bring for the parts at rest, with no barrier or resonance calculated, and a negative one means that the step gives out energy. Single points in PySCF, in a triple-zeta basis with diffuse functions (quadruple zeta for CCSD(T)), on ωB97X-D3(BJ) structures, with a shared spin–orbit shift and, unless the value is vertical, zero-point energy. A member may never have been made. Each ion has the lowest form that any start reached. Other isomers weren't searched for, and may lie lower. Thresholds of attachment aren't checked against measurements."], "members": [{"member": "e⁻ + Mg(iPr)Cl → Mg(iPr) + Cl⁻", "ωB97M-V": 1.3, "PBE0-D3(BJ)": 1.16, "r²SCAN-D4": 1.19, "B2GP-PLYP-D3(BJ)": 1.26, "CCSD(T)": 1.33}, {"member": "e⁻ + Al(iPr)Cl → Al(iPr) + Cl⁻", "ωB97M-V": 0.02, "PBE0-D3(BJ)": 0.29, "r²SCAN-D4": 0.45, "B2GP-PLYP-D3(BJ)": 0.18, "CCSD(T)": 0.1}, {"member": "e⁻ + Se(iPr)Cl → Se(iPr) + Cl⁻", "ωB97M-V": -0.88, "PBE0-D3(BJ)": -0.77, "r²SCAN-D4": -0.84, "B2GP-PLYP-D3(BJ)": -0.87, "CCSD(T)": -0.85}, {"member": "e⁻ + Te(iPr)Cl → Te(iPr) + Cl⁻", "note": "Te(iPr) keeps 1 imaginary mode, of up to 65i cm⁻¹, which pushing the atoms that way didn't remove.", "ωB97M-V": -0.91, "PBE0-D3(BJ)": -0.81, "r²SCAN-D4": -0.88, "B2GP-PLYP-D3(BJ)": -0.88, "CCSD(T)": -0.88}], "agreement": {"margin": 0.05, "all methods": {"on_each_member's_sign": {"agree": 3, "disagree": 0, "too_close_to_tell": 1}, "on_each_pair's_order": {"agree": 5, "disagree": 0, "too_close_to_tell": 1}}, "PBE0-D3(BJ) against ωB97M-V": {"on_each_member's_sign": {"agree": 3, "disagree": 0, "too_close_to_tell": 1}, "on_each_pair's_order": {"agree": 5, "disagree": 0, "too_close_to_tell": 1}, "mean_difference": 0.085, "mean_absolute_difference_as_percent_of_the_mean_size": 19.9, "mean_absolute_difference_in_changes_between_members_as_percent_of_their_mean_size": 16.5}, "r²SCAN-D4 against ωB97M-V": {"on_each_member's_sign": {"agree": 3, "disagree": 0, "too_close_to_tell": 1}, "on_each_pair's_order": {"agree": 5, "disagree": 0, "too_close_to_tell": 1}, "mean_difference": 0.0975, "mean_absolute_difference_as_percent_of_the_mean_size": 19.6, "mean_absolute_difference_in_changes_between_members_as_percent_of_their_mean_size": 21.6}, "B2GP-PLYP-D3(BJ) against ωB97M-V": {"on_each_member's_sign": {"agree": 3, "disagree": 0, "too_close_to_tell": 1}, "on_each_pair's_order": {"agree": 5, "disagree": 0, "too_close_to_tell": 1}, "mean_difference": 0.04, "mean_absolute_difference_as_percent_of_the_mean_size": 7.7, "mean_absolute_difference_in_changes_between_members_as_percent_of_their_mean_size": 8.2}, "CCSD(T) against ωB97M-V": {"on_each_member's_sign": {"agree": 3, "disagree": 0, "too_close_to_tell": 1}, "on_each_pair's_order": {"agree": 5, "disagree": 0, "too_close_to_tell": 1}, "mean_difference": 0.0425, "mean_absolute_difference_as_percent_of_the_mean_size": 5.5, "mean_absolute_difference_in_changes_between_members_as_percent_of_their_mean_size": 2.0}}}, {"quantity": "the threshold at 0 K of dissociative ionisation, in eV", "methods_and_checks": ["A threshold is the least energy that an electron has to bring for the parts at rest, with no barrier or resonance calculated, and a negative one means that the step gives out energy. Single points in PySCF, in a triple-zeta basis with diffuse functions (quadruple zeta for CCSD(T)), on ωB97X-D3(BJ) structures, with a shared spin–orbit shift and, unless the value is vertical, zero-point energy. A member may never have been made. Each ion has the lowest form that any start reached. Other isomers weren't searched for, and may lie lower. The check that follows covers only the members that are marked as within it. On 16 measured thresholds of dissociative ionisation (of halomethanes, three hydrides and three carbonyls), ωB97M-V is off by a mean of 0.25 eV (2.1%), which passes the limit of 3% that was set beforehand, as do its trends."], "members": [{"member": "e⁻ + Mg(iPr)Cl → Mg(iPr)⁺ + Cl + 2 e⁻", "ωB97M-V": 11.15, "PBE0-D3(BJ)": 11.05, "r²SCAN-D4": 11.15, "B2GP-PLYP-D3(BJ)": 11.03, "CCSD(T)": 11.12}, {"member": "e⁻ + Al(iPr)Cl → Al(iPr)⁺ + Cl + 2 e⁻", "ωB97M-V": 10.74, "PBE0-D3(BJ)": 10.86, "r²SCAN-D4": 11.01, "B2GP-PLYP-D3(BJ)": 10.82, "CCSD(T)": 10.94}, {"member": "e⁻ + Se(iPr)Cl → Se(iPr)⁺ + Cl + 2 e⁻", "ωB97M-V": 11.24, "PBE0-D3(BJ)": 11.21, "r²SCAN-D4": 11.19, "B2GP-PLYP-D3(BJ)": 11.13, "CCSD(T)": 11.23}, {"member": "e⁻ + Te(iPr)Cl → Te(iPr)⁺ + Cl + 2 e⁻", "ωB97M-V": 10.78, "PBE0-D3(BJ)": 10.75, "r²SCAN-D4": 10.72, "B2GP-PLYP-D3(BJ)": 10.66, "CCSD(T)": 10.73}], "agreement": {"margin": 0.05, "all methods": {"on_each_member's_sign": {"agree": 4, "disagree": 0}, "on_each_pair's_order": {"agree": 4, "disagree": 0, "too_close_to_tell": 2}}, "PBE0-D3(BJ) against ωB97M-V": {"on_each_member's_sign": {"agree": 4, "disagree": 0}, "on_each_pair's_order": {"agree": 5, "disagree": 0, "too_close_to_tell": 1}, "mean_difference": -0.01, "mean_absolute_difference_as_percent_of_the_mean_size": 0.6, "mean_absolute_difference_in_changes_between_members_as_percent_of_their_mean_size": 35.3}, "r²SCAN-D4 against ωB97M-V": {"on_each_member's_sign": {"agree": 4, "disagree": 0}, "on_each_pair's_order": {"agree": 4, "disagree": 0, "too_close_to_tell": 2}, "mean_difference": 0.04, "mean_absolute_difference_as_percent_of_the_mean_size": 0.9, "mean_absolute_difference_in_changes_between_members_as_percent_of_their_mean_size": 55.6}, "B2GP-PLYP-D3(BJ) against ωB97M-V": {"on_each_member's_sign": {"agree": 4, "disagree": 0}, "on_each_pair's_order": {"agree": 5, "disagree": 0, "too_close_to_tell": 1}, "mean_difference": -0.0675, "mean_absolute_difference_as_percent_of_the_mean_size": 1.0, "mean_absolute_difference_in_changes_between_members_as_percent_of_their_mean_size": 32.6}, "CCSD(T) against ωB97M-V": {"on_each_member's_sign": {"agree": 4, "disagree": 0}, "on_each_pair's_order": {"agree": 5, "disagree": 0, "too_close_to_tell": 1}, "mean_difference": 0.0275, "mean_absolute_difference_as_percent_of_the_mean_size": 0.7, "mean_absolute_difference_in_changes_between_members_as_percent_of_their_mean_size": 41.2}}}, {"quantity": "the threshold at 0 K of dissociative attachment, with the electron on what remains, in eV", "methods_and_checks": ["A threshold is the least energy that an electron has to bring for the parts at rest, with no barrier or resonance calculated, and a negative one means that the step gives out energy. Single points in PySCF, in a triple-zeta basis with diffuse functions (quadruple zeta for CCSD(T)), on ωB97X-D3(BJ) structures, with a shared spin–orbit shift and, unless the value is vertical, zero-point energy. A member may never have been made. Each ion has the lowest form that any start reached. Other isomers weren't searched for, and may lie lower. Thresholds of attachment aren't checked against measurements."], "members": [{"member": "e⁻ + Mg(iPr)Cl → Mg(iPr)⁻ + Cl", "ωB97M-V": 3.98, "PBE0-D3(BJ)": 3.85, "r²SCAN-D4": 3.96, "B2GP-PLYP-D3(BJ)": 3.95, "CCSD(T)": 3.88}, {"member": "e⁻ + Se(iPr)Cl → Se(iPr)⁻ + Cl", "ωB97M-V": 0.9, "PBE0-D3(BJ)": 0.96, "r²SCAN-D4": 0.91, "B2GP-PLYP-D3(BJ)": 0.83, "CCSD(T)": 0.78}, {"member": "e⁻ + Te(iPr)Cl → Te(iPr)⁻ + Cl", "ωB97M-V": 0.95, "PBE0-D3(BJ)": 1.01, "r²SCAN-D4": 0.98, "B2GP-PLYP-D3(BJ)": 0.92, "CCSD(T)": 0.86}], "agreement": {"margin": 0.05, "all methods": {"on_each_member's_sign": {"agree": 3, "disagree": 0}, "on_each_pair's_order": {"agree": 2, "disagree": 0, "too_close_to_tell": 1}}, "PBE0-D3(BJ) against ωB97M-V": {"on_each_member's_sign": {"agree": 3, "disagree": 0}, "on_each_pair's_order": {"agree": 2, "disagree": 0, "too_close_to_tell": 1}, "mean_difference": -0.00333, "mean_absolute_difference_as_percent_of_the_mean_size": 4.3, "mean_absolute_difference_in_changes_between_members_as_percent_of_their_mean_size": 6.2}, "r²SCAN-D4 against ωB97M-V": {"on_each_member's_sign": {"agree": 3, "disagree": 0}, "on_each_pair's_order": {"agree": 2, "disagree": 0, "too_close_to_tell": 1}, "mean_difference": 0.00667, "mean_absolute_difference_as_percent_of_the_mean_size": 1.0, "mean_absolute_difference_in_changes_between_members_as_percent_of_their_mean_size": 1.6}, "B2GP-PLYP-D3(BJ) against ωB97M-V": {"on_each_member's_sign": {"agree": 3, "disagree": 0}, "on_each_pair's_order": {"agree": 2, "disagree": 0, "too_close_to_tell": 1}, "mean_difference": -0.0433, "mean_absolute_difference_as_percent_of_the_mean_size": 2.2, "mean_absolute_difference_in_changes_between_members_as_percent_of_their_mean_size": 1.3}, "CCSD(T) against ωB97M-V": {"on_each_member's_sign": {"agree": 3, "disagree": 0}, "on_each_pair's_order": {"agree": 2, "disagree": 0, "too_close_to_tell": 1}, "mean_difference": -0.103, "mean_absolute_difference_as_percent_of_the_mean_size": 5.3, "mean_absolute_difference_in_changes_between_members_as_percent_of_their_mean_size": 1.0}}}]}